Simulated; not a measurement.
{"formula": "Zr2TaAg", "space_group": "Pmmm", "property": "optical response and colour of a metal", "method": {"name": "r²SCAN", "program": "dft", "known_error": "In our tests on 21 metals, its reflectance near 633 nm missed the measured one by 4 percentage points in the median, but by 19 to 28 in copper, TiN and AuAl₂, and in an earlier test by 38 in VN."}, "notes": ["The spectrum is that of independent particles, without local fields or spin–orbit coupling. The free electrons' damping isn't calculated, but taken as 0.1 eV. The transitions between bands are smeared by 0.1 eV, and their lifetimes, which would smooth peaks and dips, are left out.", "A reflectance is a flat surface's at normal incidence, and the colour is that of its mirror reflection in daylight. They and ε are means over polarisations. The film is free-standing and has that mean ε, and the sunlight is AM1.5G. The sphere is far smaller than the wavelength, and a value for a range is a mean over photon energy.", "r²SCAN puts the filled d bands of Ag too high, so any transitions from them begin too low, in a true metal by some tenths of an eV.", "The lowest plasmon is taken as the first energy at which ε₁ rises through zero with an ε₂ under 2, or under 5 if that zero is sharp. The strongest peak of energy loss can lie far higher. Over 8 eV ε₁ often grazes zero, so the plasmon can be many eV wide, and another zero could have counted. Its energy hasn't been tested against measurement."], "values": {"unscreened_plasma_energy_of_free_electrons_eV": 4.42, "least_unscreened_plasma_energy_over_polarisations_eV": 3.71, "polarisation_of_plasmon_and_onset": "along a", "lowest_plasmon_eV": 13.68, "interband_onset_eV": null, "reflectance_percent": {"450 nm": 52, "550 nm": 62, "633 nm": 60, "650 nm": 60}, "permittivity_at_633_nm": {"ε1": -3.7, "ε2": 25}, "interband_ε2": {"0.5 eV": 70, "0.75 eV": 57, "1 eV": 43, "1.25 eV": 34, "1.5 eV": 30, "2 eV": 25, "3 eV": 12, "5 eV": 9.3}, "plasmonic_quality_−ε1/ε2_at_633_nm": 0.15, "colour_CIELAB": {"L*": 82, "a*": -4, "b*": 8, "C*": 9}, "sunlight_absorbed_by_an_opaque_piece_percent": 38, "daylight_through_a_10_nm_film_percent": 20, "width_of_hyperbolic_range_eV": 0.0, "absorption_of_a_small_sphere_in_water_um2_per_um3": {"400 to 700 nm": 16, "700 to 1350 nm": 4.4}, "mean_interband_ε2_from_800_to_2500_nm": 45}, "structure": {"cell": {"a": 3.172, "b": 3.51, "c": 7.325}, "sites": [["Zr", "2q", 0, 0, 0.2408], ["Ta", "1f", 0.5, 0.5, 0], ["Ag", "1h", 0.5, 0.5, 0.5]], "relaxed_in": "r²SCAN", "starting_structure": "a calculated one from the Alexandria database"}, "ground_state": {"method": "r²SCAN", "program": "dft", "energy_above_hull_meV_per_atom": 94, "magnetic_order": "none"}, "notes_on_the_results": {"notes": ["The free electrons' plasma energy is 4.42 eV (5.2 along a, 4.3 along b and 3.7 along c). The plasmon is given for light polarised along a, where the crystal conducts best. With the transitions between bands, the lowest plasmon lies at 13.68 eV, where that polarisation's ε₁ rises through zero and ε₂, with the free electrons' part, is 1.1.", "For light polarised along a, the ε₂ of the transitions between bands is already over 1 at 0.3 eV, the lowest energy that is looked at, so no onset is given. A clear window, in which it stays under 1 just above the plasmon, is looked for only where the plasmon lies under 5 eV.", "At 633 nm, by axis, ε is −6.7 + 29i along a, −6.0 + 20i along b and 1.5 + 25i along c. Depending on the polarisation, it reflects 64% along a, 60% along b and 56% along c, a contrast of 8 points.", "The absorption of a small sphere of it in water has no strong, clear peak between 0.5 and 5 eV, but rises to 59 μm² per μm³ by 5 eV. The sphere's plasmon needs ε₁ near −3.5 and a small ε₂.", "From 3.62 eV to 4.55 eV, ε₁ is negative for one polarisation and positive for another, and that is the widest of several such stretches. But to count as hyperbolic it has to be larger in size than ε₂ in both, and no such range is 0.05 eV wide. Within that stretch it comes nearest at 3.88 eV, where ε is −4.5 + 13i along a, −1.3 + 10i along b and 2.5 + 11i along c."]}, "run_times": {"this_property": ["r²SCAN single point with independent-particle optics (4 atoms, 720 k-points, 360-point k-mesh for the optics, 70 bands, k·p interpolation between the k-points): 65 s on 4 vCPUs (Intel Xeon)."]}}